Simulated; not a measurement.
{"formula": "Y2CuGa3", "space_group": "Pmm2", "property": "relaxed structure and formation energy", "method": {"name": "r²SCAN", "program": "dft", "known_error": "On alloys and other crystals with few anions or none in our tests, it missed measured formation enthalpies by 0.05 eV per atom and volumes by 1.5% on average. Its competing phases and elements may have used any of our builds. Put on one zero, their energies agreed within 0.13 meV per atom in nine of ten, but about one magnetic run in fifty ended in another state."}, "notes": ["A learned potential took the relaxation's first steps, and DFT finished it. No distortion of lower symmetry was looked for, except any that an order of spins or orbitals brings, so the crystal may be unstable against one.", "The hull is built from a list of measured and predicted phases of these elements, in the same method. Most of those were relaxed by a learned potential and then loosely by DFT, which in a few left the potential's cell as it was.", "In our tests the cohesive energies of 22 transition metals missed by 0.4 eV per atom on average, and a compound carries its elements' errors in proportion.", "The states at the Fermi level are averaged over about 0.1 eV.", "A label such as Y1 counts that element's sites, in the structure's order.", "The formation energy is relative to hcp Y (ferromagnetic in r²SCAN, unlike the real metal; the moments lower that metal by about 40 meV per Y atom), fcc Cu and α-Ga."], "values": {"formation_energy_eV_per_atom": -0.668, "energy_above_hull_meV_per_atom": 10, "cohesive_energy_eV_per_atom": 4.11, "band_gap_eV": 0.0, "states_at_fermi_level_per_eV_per_atom": 0.51, "unenhanced_sommerfeld_coefficient_mJ_per_K2_per_mol_of_atoms": 1.21, "density_g_per_cm3": 6.3, "volume_Å3_per_atom": 19.8, "magnetic_order": "none", "dimensions_of_bonding": 3, "is_polar": true, "nearest_neighbours_Å": {"Cu–Ga": 2.43, "Ga–Ga": 2.53, "Y–Ga": 3.03, "Y–Cu": 3.05}, "neighbours": {"Y1": "2 Cu at 3.05 Å and 10 Ga (4 at 3.10, 4 at 3.11 and 2 at 3.19 Å)", "Y2": "8 Ga (2 at 3.03, 4 at 3.08 and 2 at 3.14 Å) and 4 Cu at 3.10 Å", "Cu": "3 Ga (1 at 2.43 and 2 at 2.44 Å) and 6 Y (2 at 3.05 and 4 at 3.10 Å)", "Ga1": "1 Cu at 2.43 Å, 2 Ga at 2.53 Å and 6 Y (4 at 3.08 and 2 at 3.19 Å)", "Ga2": "2 Cu at 2.44 Å, 1 Ga at 2.53 Å and 6 Y (2 at 3.03 and 4 at 3.11 Å)", "Ga3": "3 Ga at 2.53 Å and 6 Y (4 at 3.10 and 2 at 3.14 Å)"}, "shortest_distances_of_other_pairs_Å": {"Y–Y": 3.71, "Cu–Cu": 3.71}, "lowest_mixture_of_other_formulas": [{"formula": "YGa2", "space_group": "P6/mmm", "share_of_atoms": 0.5, "formation_energy_eV_per_atom": -0.773, "structure_is_from": "the Materials Project"}, {"formula": "YCuGa", "space_group": "Pnma", "share_of_atoms": 0.5, "formation_energy_eV_per_atom": -0.58, "structure_is_from": "Alexandria"}], "energy_above_that_mixture_meV_per_atom": 9}, "structure": {"cell": {"a": 3.708, "b": 4.299, "c": 7.452}, "sites": [["Y", "1a", 0, 0, 0], ["Y", "1b", 0, 0.5, 0.4919], ["Cu", "1c", 0.5, 0, 0.3254], ["Ga", "1c", 0.5, 0, 0.6518], ["Ga", "1d", 0.5, 0.5, 0.1707], ["Ga", "1d", 0.5, 0.5, 0.8317]], "relaxed_in": "r²SCAN", "before_relaxation": {"source": "a calculated one from the Alexandria database", "space_group": "Pmm2", "cell": {"a": 3.643, "b": 4.371, "c": 7.565}, "sites": [["Y", "1a", 0, 0, 0], ["Y", "1b", 0, 0.5, 0.4946], ["Cu", "1c", 0.5, 0, 0.3266], ["Ga", "1c", 0.5, 0, 0.6532], ["Ga", "1d", 0.5, 0.5, 0.1731], ["Ga", "1d", 0.5, 0.5, 0.8326]]}}, "notes_on_the_results": {"notes": ["The crystal lies 10 meV per atom above another structure of this formula, one built by analogy with a form of Y₂CuSi₃, in space group Fmmm. That structure has a formation energy of −0.678 eV per atom and 19.8 Å³ per atom, and is listed with 12 atoms in its primitive cell. On its own mesh of k-points, that structure's gap is zero in r²SCAN.", "The relaxed crystal is itself among the listed phases, one built by analogy with a form of Sm₂CuGa₃.", "No lower state came from starting with parallel or opposed spins."]}, "run_times": {"relaxation_and_ground_state": ["The learned potential PET-MAD, first guess at the structure, which DFT may not use (6 atoms): 14 s on 4 vCPUs (AMD EPYC).", "r²SCAN single point, 13 runs: from 10 s (6 atoms, 256 k-points, light settings) to 81 s (12 atoms, 140 k-points, spin-polarised, light settings) on 4 vCPUs (Intel Xeon), summing to 7.1 min.", "r²SCAN relaxation (6 atoms, 320 k-points, 5 steps): 31 s on 4 vCPUs (Intel Xeon).", "r²SCAN single point with band energies (6 atoms, 392 k-points, bands at 324 k-points): 6 s on 16 vCPUs (AMD EPYC).", "Together these used 33 vCPU-minutes."]}}